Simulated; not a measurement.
{"formula": "LaCo3Sn2", "space_group": "P6_3/mmc", "property": "Bader charges", "method": {"name": "r²SCAN, with Bader's analysis of the density", "program": "our DFT code", "known_error": "In our tests on over 100 crystals, our DFT code's and VASP's mean charges of an element differed by 0.01 e in the median, and by about 0.3 e at most, in perchlorates, where our DFT code's match a calculation with all the electrons."}, "notes": ["Sites are numbered by element in the order of the structure's list, and are given only where an element's atoms differ by 0.05 e or more.", "A Bader charge is not an oxidation state: in a salt it's usually smaller, and in an alloy it also counts how the atoms share the space.", "Our own script averages the atoms' charges, and gives any maximum of the density on a bond between two like atoms of a non-metal or metalloid to those atoms.", "Electrons between the atoms, as in an electride, count as an atom's unless the density has a maximum there.", "The values leave out spin–orbit coupling.", "The remaining notes are on the crystal's structure and ground state.", "r²SCAN puts the magnetic metals Cr, Fe and Co too low in energy beside many of their compounds, so one that has been made can seem unstable, most of all where that element is among its competing phases.", "r²SCAN can give a metal moments that are too large, or that the real one lacks, and can choose the wrong order."], "caution": "The crystal's structure or ground state is in some doubt; see the notes after the results.", "structure": {"cell": {"a": 4.19, "c": 15.451}, "sites": [["La", "2b", 0, 0, 0.25], ["Co", "2a", 0, 0, 0], ["Co", "4f", "1/3", "2/3", 0.0525], ["Sn", "4f", "1/3", "2/3", 0.6112]], "relaxed_in": "r²SCAN", "starting_structure": "a guess, made by putting other elements into a known structure and scaling its cell"}, "values": {"mean_charges_e": {"La": 1.37, "Co": -0.15, "Sn": -0.46}, "charges_of_unlike_sites_e": {"Co1": 0.14, "Co2": -0.3}, "mean_basin_volumes_Å3": {"La": 25.1, "Co": 14.0, "Sn": 25.1}}, "ground_state": {"method": "r²SCAN", "program": "our DFT code", "energy_above_hull_meV_per_atom": 184, "magnetic_order": "antiferromagnetic", "kind_of_order_is_decided_in_this_method": false}, "notes_on_the_results": {"notes": ["The remaining notes are on the crystal's structure and ground state.", "The magnetic order is undecided, since the lowest states are too close to rank with confidence."]}, "run_times": {"this_property": ["Our DFT code, r²SCAN single point with Bader charges (12 atoms, 576 k-points, spin-polarised): 54 s on 16 vCPUs (Intel Xeon)."]}}